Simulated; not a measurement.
{"formula": "MnAg2Au9", "space_group": "P4/mmm", "property": "band gap", "method": {"name": "HSE06, without phonons or spin–orbit coupling", "program": "dft", "known_error": "In our tests HSE06 closed several narrow gaps, of up to 0.3 eV, and an optical one of 0.75 eV. A zero can also be false where the real crystal has a lower symmetry."}, "notes": ["The remaining notes are on the crystal's structure and ground state.", "r²SCAN can give a metal moments that are too large, or that the real one lacks, and can choose the wrong order."], "caution": "The crystal's structure or ground state is in some doubt; see the notes after the results.", "values": {"band_gap_eV": 0.0}, "structure": {"cell": {"a": 4.121, "c": 12.221}, "sites": [["Mn", "1a", 0, 0, 0], ["Ag", "2g", 0, 0, 0.3327], ["Au", "1c", 0.5, 0.5, 0], ["Au", "2e", 0, 0.5, 0.5], ["Au", "2h", 0.5, 0.5, 0.332], ["Au", "4i", 0, 0.5, 0.1628]], "relaxed_in": "r²SCAN", "starting_structure": "a calculated one from the Alexandria database"}, "ground_state": {"method": "r²SCAN", "program": "dft", "energy_above_hull_meV_per_atom": 9, "band_gap_eV": 0.0, "band_gap_with_spin_orbit_eV": 0.0, "magnetic_order": "antiferromagnetic"}, "notes_on_the_results": {"notes": ["The remaining notes are on the crystal's structure and ground state.", "In its magnetic order, a distortion strains the crystal by up to 0.3%, which is averaged out in the structure that is given."]}, "run_times": {"this_property": ["HSE06 single point with band energies (24 atoms, 30 k-points, bands at 12 k-points, spin-polarised): 93 s on 32 vCPUs (AMD EPYC).", "HSE06 single point (24 atoms, 30 k-points, spin-polarised): 1.8 min on 16 vCPUs (AMD EPYC).", "Together these used 78 vCPU-minutes."]}}